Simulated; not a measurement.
{"formula": "Sc2Cl3", "space_group": "C2/m", "property": "refractive index and optical absorption", "method": {"name": "r²SCAN+rVV10 by independent particles, moved to HSE06's gap, without excitons, local fields, phonons or spin–orbit coupling", "program": "dft", "known_error": "In our tests on 54 crystals with direct gaps over 1.2 eV, it missed the refractive index measured below the gap by 3% on average, while Abbe numbers were about a quarter too high, and absorption near the edge was often only half the measured."}, "notes": ["Local fields would lower the index and the absorption most for light polarised perpendicular to its chains.", "The onsets share the error of HSE06's gap. In our tests on 150 semiconductors to which it gave 1 to 4 eV, HSE06 missed the measured gap by 0.3 eV on average, and was up to about 1 eV too narrow in ionic ones."], "caution": "The crystal's structure or ground state is in some doubt; see the notes after the results.", "structure": {"cell": {"a": 15.351, "b": 3.521, "c": 9.253, "beta": 108.4}, "sites": [["Sc", "4i", 0.0837, 0, 0.2594], ["Sc", "4i", 0.413, 0, 0.0393], ["Cl", "4i", 0.0806, 0, 0.7507], ["Cl", "4i", 0.2036, 0, 0.1265], ["Cl", "4i", 0.359, 0, 0.5419]], "relaxed_in": "r²SCAN+rVV10", "starting_structure": "a calculated one from the Open Quantum Materials Database"}, "values": {"refractive_index_at_long_wavelengths": 2.63, "electronic_permittivity": 6.92, "refractive_index_at_589_nm": 1.7, "refractive_index_at_589_nm_by_polarisation": {"nearly perpendicular to the ab plane": 1.5, "along b": 1.91, "at 6° from a": 1.84}, "birefringence_at_long_wavelengths": 0.109, "birefringence_at_589_nm": 0.411, "abbe_number": null, "onset_of_direct_absorption_at_1_per_μm_eV": 1.26, "onset_above_band_gap_eV": 0.05, "onset_of_direct_absorption_at_10_per_μm_eV": 1.45, "direct_absorption_at_589_nm_per_μm": 36, "efficiency_of_an_ideal_solar_cell_0.5_μm_thick_by_direct_absorption_percent": 31.0}, "ground_state": {"method": "r²SCAN+rVV10", "program": "dft", "energy_above_hull_meV_per_atom": 0, "magnetic_order": "none"}, "notes_on_the_results": {"notes": ["Every transition is moved up by 0.35 eV, which makes the least direct gap 1.26 eV, as in HSE06. The band gap in HSE06 is 1.21 eV, and without phonons nothing is absorbed between the two.", "The transition across r²SCAN+rVV10's least direct gap, at Γ, is weak: its Kane energy 2|p|²/m is 0.23 eV, as a mean over polarisations. No transition at that point up to 3.0 eV higher has a mean Kane energy of 1 eV.", "Some polarisation reaches 1 per μm at 1.26 eV, and at 1.60 eV all of them do, a spread of 0.34 eV. The first polarisation lies nearly perpendicular to the bc plane and the last along b, 90° apart.", "Up to 8 eV, the mean ε₂, smoothed by 0.1 eV, has peaks of 10 at 1.9 eV, 2.7 at 3.2 eV and 3.4 at 4.2 eV.", "Light of 589 nm lies above the direct gap, so the index there is the real part of a complex one, which we haven't tested and which can change fast with the wavelength. The mean index doesn't rise from 656 nm to 486, where it is 3.57 and 1.75, so it has no Abbe number.", "Sunlight (AM1.5G) offers 39.6 mA/cm² above the band gap of 1.21 eV, of which a film 500 nm thick on a mirror, with no reflection at its front, absorbs 37.0 by direct transitions. With only the radiative loss of a perfect absorber with that gap, a film's efficiency would be 31.0%.", "The remaining notes are on the crystal's structure and ground state.", "At its size, the gap in r²SCAN+rVV10 is typically 20 to 40% too narrow, by our tests, and can be under half the real one."]}, "run_times": {"this_property": ["HSE06 single point with band energies (10 atoms, 60 k-points, bands at 5 k-points): 43 s on 16 vCPUs (Intel Xeon).", "r²SCAN+rVV10 single point with independent-particle optics (10 atoms, 144 k-points, 108 bands, k·p interpolation between the k-points): 75 s on 4 vCPUs (Intel Xeon).", "r²SCAN+rVV10 single point with independent-particle optics (10 atoms, 144 k-points, 1 k-point for the optics, 36 empty bands): 50 s on 4 vCPUs (Intel Xeon).", "Together these used 20 vCPU-minutes."]}}